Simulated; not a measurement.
{"formula": "Ba4BiP2", "space_group": "I-42d", "property": "orbital make-up of the electronic states", "method": {"name": "r²SCAN+rVV10, with Löwdin's projections of the states", "program": "our DFT code", "known_error": "In our tests on 61 crystals, our DFT code and VASP agreed within 0.05 eV on a centre and 1 point on a share nine times in ten, but another choice of orbitals often changes a share by 10 to 60% of itself, and typically moves a centre by 0.1 eV, or by 0.3 for an early metal's d and 0.7 for a metal's p."}, "notes": ["Our DFT code projects the states on free atoms' orbitals, made orthogonal by Löwdin's method, and our own script averages over energy, so counts and shares are approximate.", "A shell's centre is the mean energy of the middle 80% of its filled states, over all its element's atoms, and its marks are the means around their 10% and 90% points. Its count includes its share of the bonds, so a formally empty shell has one too.", "Energies are from the Fermi level, and states are counted down to −17 eV. A shell may have gaps between its marks, so its centre is a mean and needn't be a level. Weight in a distant band can pull a mark far out, and the centre too.", "Densities of states are of both spins, and are converged to about 5%, except beside narrow peaks and in dips. Those at the Fermi level are averaged over about 0.1 eV, so beside a steep edge they take in its tail.", "The rest of the states lies in shells that aren't named, such as most elements' outer s, or in no orbital, as between the atoms. Most metals' empty p shells aren't projected on, so their neighbours' counts and shares take in part of that weight.", "The empty d shell of Ba is projected on for the shares, and not for the counts.", "The d shell of Ba is wide enough to take in part of the neighbours' states, so its weight at the Fermi level can be too high.", "These states are calculated without spin–orbit coupling, which would split Ba 5p and Bi 6p."], "caution": "The crystal's structure or ground state is in some doubt; see the notes after the results.", "values": {"filled_shells": {"Ba 5p": {"electrons_per_atom": 6.0, "centre_eV": -13.01, "lower_mark_eV": -13.5, "upper_mark_eV": -12.6}, "Bi 6s": {"electrons_per_atom": 1.8, "centre_eV": -9.4, "lower_mark_eV": -10.5, "upper_mark_eV": -9.2}, "Bi 6p": {"electrons_per_atom": 4.7, "centre_eV": -0.8, "lower_mark_eV": -2.0, "upper_mark_eV": -0.1}, "P 3p": {"electrons_per_atom": 4.8, "centre_eV": -0.79, "lower_mark_eV": -1.6, "upper_mark_eV": -0.2}}, "states_at_the_fermi_level_per_eV_per_atom": 0.95, "mean_states_per_eV_per_atom_in_ranges_from_the_fermi_level": {"−1.5 to 0 eV": 1.39, "−0.3 to 0 eV": 1.23, "0 to 0.3 eV": 0.46, "0 to 1.5 eV": 0.096}, "shares_at_the_fermi_level_percent": {"P 3p": 42, "Bi 6p": 34, "Ba 5d": 19, "the rest": 5}, "states_at_the_fermi_level_per_eV_per_atom_of_its_element": {"Ba 5d": 0.31, "Bi 6s": 0.008, "Bi 6p": 2.25, "P 3p": 1.41}}, "structure": {"cell": {"a": 10.041, "c": 9.992}, "sites": [["Ba", "16e", 0.0742, 0.1718, 0.3162], ["Bi", "4a", 0, 0, 0], ["P", "8d", 0.3754, 0.25, 0.125]], "relaxed_in": "r²SCAN+rVV10", "starting_structure": "a calculated one from the Alexandria database"}, "ground_state": {"method": "r²SCAN+rVV10", "program": "our DFT code", "energy_above_hull_meV_per_atom": 89, "magnetic_order": "ferromagnetic", "kind_of_order_is_decided_in_this_method": false}, "notes_on_the_results": {"notes": ["Within 1.5 eV of the Fermi level the density of states, per eV and atom and averaged over about 0.1 eV, is highest (2.04) at −0.85 eV. It stays above half of that from −1.08 to −0.03 eV. Unaveraged, it is under 0.002, as in a gap or a very light band, from about +0.48 to +1.58 eV.", "The remaining notes are on the crystal's structure and ground state.", "The magnetic order is undecided, since the lowest states are too close to rank with confidence. DFT often gives a metal weak moments that the real one lacks, so this one's may not be real.", "The moments vanish in a run with spin–orbit coupling, so the magnetic order that is given may exist only without it."]}, "run_times": {"this_property": ["Our DFT code, r²SCAN+rVV10 single point with density of states, 2 runs (14 atoms, 5×5×5 k-mesh, 10×10×10 k-mesh for the density of states, spin-polarised): 4.4 to 7.0 min each on 16 vCPUs (Intel Xeon).", "Of these, the runs added for the analysis of the shells (methods run: r²SCAN+rVV10) used 1.9 vCPU-hours.", "Of these, the runs added for the analysis of the Fermi level (methods run: r²SCAN+rVV10) used 71 vCPU-minutes.", "A calculation may also rest on runs that weren't added for it."]}}